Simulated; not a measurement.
{"formula": "Sr2NiPd4As3", "space_group": "P-4m2", "property": "altermagnetism and spin splitting", "method": {"name": "r²SCAN", "program": "dft", "known_error": "Its classing of a given order agreed with a second analysis for all 137 antiferromagnets in our tests, so it is as sure as the calculated order and structure."}, "notes": ["The remaining notes are on the crystal's structure and ground state.", "r²SCAN can give a metal moments that are too large, or that the real one lacks, and can choose the wrong order."], "caution": "The crystal's structure or ground state is in some doubt; see the notes after the results.", "values": {"is_altermagnet": false, "largest_spin_moment_within_a_sphere_μB": 0.84}, "structure": {"cell": {"a": 4.384, "c": 10.047}, "sites": [["Sr", "2g", 0, 0.5, 0.2453], ["Ni", "1a", 0, 0, 0], ["Pd", "1c", 0.5, 0.5, 0.5], ["Pd", "1d", 0, 0, 0.5], ["Pd", "2g", 0, 0.5, 0.8816], ["As", "1b", 0.5, 0.5, 0], ["As", "2g", 0, 0.5, 0.6327]], "relaxed_in": "r²SCAN", "starting_structure": "a calculated one from the Alexandria database"}, "ground_state": {"method": "r²SCAN", "program": "dft", "energy_above_hull_meV_per_atom": 100, "magnetic_order": "antiferromagnetic", "kind_of_order_is_decided_in_this_method": false}, "notes_on_the_results": {"notes": ["In the calculated order, spins are parallel out to 9.80 Å, and opposed in all of the Ni–Ni pairs at 10.05 Å and in all at 10.96 Å. The real crystal's pattern can be another.", "It isn't an altermagnet, since a translation takes one spin's atoms to the other's, which makes the two spins' bands the same at every k-point. None of the orders that were searched is one.", "The remaining notes are on the crystal's structure and ground state.", "The magnetic order is undecided, since the lowest states are too close to rank with confidence."]}}